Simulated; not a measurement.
{"formula": "Cs2TiSe3", "space_group": "Cmcm", "property": "spin–orbit splittings at the band edges", "method": {"name": "r²SCAN with spin–orbit coupling", "program": "dft", "known_error": "In our tests on 11 semiconductors with no atom heavier than tellurium, r²SCAN's split-off energies were typically 5% under the measured ones (in Carrier and Wei, arXiv:cond-mat/0403409), while its gaps are usually too narrow, and its spin splittings have had only one test against measurement (Sakano et al., arXiv:1205.3005)."}, "notes": ["The bands, and so the gap, were made self-consistent with spin–orbit coupling, with no atom moved.", "The crystal has an inversion, which with time reversal keeps every level twofold, so no band's spins are split.", "Coordinates of k are in the reciprocal axes of the conventional cell.", "The remaining notes are on the crystal's structure and ground state.", "The gap in r²SCAN+rVV10 is typically 20 to 30% too narrow, by our tests."], "values": {"r²SCAN_gap_without_the_coupling_eV": 1.17, "r²SCAN_gap_with_the_coupling_eV": 1.16, "valence_top_at": "zone-boundary point k = (1, 0, 0)", "conduction_bottom_at": "zone-boundary point k = (1, 0, 0)", "valence_spin_splitting_meV": 0, "valence_spin_splitting_coefficient_α_eV_Å": 0, "conduction_spin_splitting_meV": 0, "conduction_spin_splitting_coefficient_α_eV_Å": 0}, "structure": {"cell": {"a": 12.816, "b": 9.414, "c": 6.821}, "sites": [["Cs", "8g", 0.1532, 0.1638, 0.25], ["Ti", "4c", 0, 0.5794, 0.25], ["Se", "4c", 0, 0.8296, 0.25], ["Se", "8e", 0.3672, 0, 0]], "relaxed_in": "r²SCAN+rVV10", "starting_structure": "a calculated one from the Alexandria database"}, "ground_state": {"method": "r²SCAN+rVV10", "program": "dft", "energy_above_hull_meV_per_atom": 0, "magnetic_order": "none"}, "notes_on_the_results": {"notes": ["Without the coupling, neither edge is a threefold level that lies clear of the other bands, so no split-off energy is given.", "The remaining notes are on the crystal's structure and ground state.", "An estimate puts this formula's other structure higher. It rests on a stored DFT result in the DFT code's r²SCAN, shifted by a fit to the scale of the DFT code's r²SCAN+rVV10. Only the shift depends on a structure that a learned potential relaxed."]}, "run_times": {"this_property": ["r²SCAN single point, 2 runs (12 atoms): 7 s (24 k-points) and 14 s (90 k-points) on 4 vCPUs.", "r²SCAN single point with band energies (12 atoms, 24 k-points, bands at 58 k-points): 10 s on 16 vCPUs (AMD EPYC).", "r²SCAN single point with band energies (12 atoms, 24 k-points, bands at 4 k-points): 10 s on 4 vCPUs (Intel Xeon).", "r²SCAN+SOC single point with band energies (12 atoms, 24 k-points, with a search for the band edges over many further k-points): 11 s on 16 vCPUs (AMD EPYC).", "Together these used 7.7 vCPU-minutes."]}}